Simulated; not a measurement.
{"formula": "SnGe7Te8", "space_group": "R3m", "property": "point defect", "of": {"defect": "Ge on Sn's site"}, "method": {"name": "r²SCAN+rVV10 supercell at one k-point, searched from several starting structures in PBEsol, corrected for its size, and set against HSE06's band edges, with the energies from a larger supercell of 128 atoms at four k-points", "program": "VASP 6.6.1, with our DFT code for the band edges and the permittivity, and pydefect 0.10.1 for the correction", "known_error": "This sort of defect wasn't checked systematically, but donors' levels deeper than 0.1 eV were 0.4 eV from measured ones on average, and anion vacancies' 0.6 eV; formation energies were 0.5 eV off for Schottky and Frenkel pairs, nearly all in halides, and a like calculation of neutral oxygen vacancies was 0.8 eV off; those tests had no larger supercell."}, "notes": ["An electron that might trap itself beside it wasn't sought. Only the nearest neighbours are listed, so longer bonds may be left out.", "The remaining notes are on the crystal's structure and ground state.", "The ground state's two gaps alone don't show whether spin–orbit coupling has inverted the bands."], "caution": "Some of these results are doubtful; see the notes after them.", "structure": {"cell": {"a": 8.415, "c": 21.837}, "sites": [["Sn", "3a", 0, 0, 0], ["Ge", "3a", 0, 0, 0.4979], ["Ge", "9b", 0.1672, 0.8328, 0.3267], ["Ge", "9b", 0.1662, 0.8338, 0.8279], ["Te", "3a", 0, 0, 0.2611], ["Te", "3a", 0, 0, 0.7614], ["Te", "9b", 0.1619, 0.8381, 0.5923], ["Te", "9b", 0.1685, 0.8315, 0.0964]], "relaxed_in": "r²SCAN+rVV10", "starting_structure": "an ordered model of a disordered alloy, made by putting other elements into a structure from the Materials Project or the Crystallography Open Database and relaxing it with the learned potential PET-OMat"}, "values": {"host_band_gap_eV": 0.56, "stable_charges": [0], "transition_levels": [], "formation_energy_with_fermi_level_at_valence_band_top_eV": {"0": -0.06}, "formation_energy_with_fermi_level_in_mid_gap_eV": -0.06, "growth_for_these_energies": {"favours_the_defect": "most", "chemical_potentials_from_elements_at_0_K_eV": {"Ge": 0.0, "Sn": -0.43}, "in_equilibrium_with": ["the phases into which the crystal would decompose, in its place", "solid GeTe from Alexandria"]}}, "ground_state": {"method": "r²SCAN+rVV10", "program": "our DFT code", "energy_above_hull_meV_per_atom": 30, "magnetic_order": "none"}, "notes_on_the_results": {"notes": ["Charges from +2 to −2 were calculated, in a supercell of 64 atoms whose images lie 12.1 Å apart. There, at one mean-value k-point, away from Γ, VASP relaxed 13 defect structures with PBEsol, and then, with r²SCAN+rVV10, the best at each charge that the defect held. A relaxation stops, often at its first step in the second functional, once it is predicted to gain under 4 meV more in the first or 8 meV in the second, and that gain is counted. One that runs out of steps may have up to 50 meV left. The size correction (after Kumagai and Oba) uses a static permittivity of 34 to 93 by axis, from our DFT code's perturbation theory with r²SCAN. That functional gives this crystal a direct gap of only 0.38 eV, so the permittivity is a rough one, from a coarse k-mesh that avoids the points of high symmetry.", "Aligned by the mean electrostatic potential, HSE06's valence-band top lies 0.08 eV below r²SCAN+rVV10's, and its conduction-band bottom 0.11 eV above r²SCAN+rVV10's, whose gap is 0.37 eV with the supercell's settings. These values leave out spin–orbit coupling, which narrows the ground state's gap by 0.02 eV. Unless it is said below, a deep level stays put while those edges move, so its depth changes by that edge's shift.", "With r²SCAN+rVV10, VASP also relaxed the states that the first supercell counted, and that come within 1 eV of being stable, in a larger supercell, of 128 atoms whose images lie 16.8 Å apart, and corrected them likewise. That changed their energies by +0.01 eV at 0. Those relaxations had one k-point, and the energies are from a last single point on a shifted 2×2×2 mesh, which is four k-points. In the first supercell the perfect crystal's atoms relaxed by 0.17 Å (root mean square) from the structure that gives its band edges, and in the larger by only 0.02 Å. So the first move is taken to be an artefact of that cell's one k-point, and those changes include undoing it. The search for the defect's site and structures, and for the charges that it holds, was made in the first cell, so a lower site or state may have been missed, and the bond lengths that are given here are rough. The results include those changes, while the structures and the energy of any state that wasn't run there are the first cell's. Counting from the valence-band top, the first cell alone gave no level in the gap.", "The defect is neutral at every Fermi level, with no level in the gap.", "At a charge of 0, it has 6 Te at 2.78 to 3.28 Å, where Sn had 6 Te at 2.98 to 3.23 Å.", "These energies put the crystal 30 meV per atom above its competing phases of other formulas, which is within the functional's error, so it is taken as level with them, which narrows the chemical potentials' range or fixes them.", "When neutral it costs about nothing, so it mixes freely with the host.", "The remaining notes are on the crystal's structure and ground state.", "In r²SCAN+rVV10, a gap as narrow as this crystal's is often half the real one, or less."]}, "run_times": {"this_property": ["Our DFT code, r²SCAN single point, 2 runs (16 atoms): 9 s (3×3×3 k-mesh) and 27 s (108 k-points) on 4 vCPUs (Intel Xeon 6975P-C).", "Our DFT code, r²SCAN single point with band energies, 4 runs (16 atoms): from 13 s (4×4×4 k-mesh, bands at 3 k-points) to 1.9 min (4×4×4 k-mesh, bands at 50 k-points) on 4 vCPUs, summing to 3.2 min.", "Our DFT code, HSE06 single point with band energies (16 atoms, 50 k-points, bands at 3 k-points): 4.4 min on 16 vCPUs (AMD EPYC).", "Our DFT code, r²SCAN DFPT permittivity and Born charges with their ground state (16 atoms, 25 k-points): 4.3 min on 16 vCPUs (AMD EPYC).", "Our DFT code, r²SCAN DFPT Γ-point phonons with their ground state (16 atoms, 25 k-points): 29 min on 16 vCPUs (AMD EPYC).", "pydefect, finite-size charge corrections, 12 runs: 2 to 3 s each on 4 vCPUs (AMD EPYC), summing to 30 s.", "Its runs, timed or not, include those on the perfect crystal, and any on an element, but not those behind its hull of competing phases."]}}